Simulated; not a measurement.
{"formula": "Bi7Ta3O18", "space_group": "P1", "property": "point defect", "of": {"defect": "O vacancy", "site": ["O", "1a", 0.316, 0.4717, 0.9347]}, "method": {"name": "DD-RSH-CAM supercell at one k-point, with the atoms held where r²SCAN left them after a search in PBEsol, and corrected for its size", "program": "VASP 6.6.1, with our DFT code for the band gap and the permittivities, and pydefect 0.10.1 for the correction", "known_error": "Seven anion vacancies' levels were 0.2 eV from measured ones on average."}, "notes": ["The remaining notes are on the crystal's structure and ground state.", "With spin–orbit coupling a gap in r²SCAN is usually too narrow, so it needn't be nearer the real one than the gap without."], "caution": "Some of these results are doubtful; see the notes after them.", "values": {"host_band_gap_eV": 4.21, "stable_charges": [2, 0], "further_charges_may_be_stable": true, "transition_levels": [{"charges": "+2/0", "above_valence_band_eV": 2.95, "below_conduction_band_eV": 1.25}]}, "structure": {"cell": {"a": 6.655, "b": 7.613, "c": 16.687, "alpha": 103.15, "beta": 94.23, "gamma": 90.06}, "sites": [["Bi", "1a", 0, 0, 0], ["Bi", "1a", 0.0025, 0.4811, 0.9764], ["Bi", "1a", 0.132, 0.0336, 0.5845], ["Bi", "1a", 0.1297, 0.5413, 0.6197], ["Bi", "1a", 0.2998, 0.9045, 0.7992], ["Bi", "1a", 0.3573, 0.3889, 0.7959], ["Bi", "1a", 0.4681, 0.7556, 0.016], ["Bi", "1a", 0.4751, 0.2534, 0.0173], ["Bi", "1a", 0.6162, 0.8046, 0.616], ["Bi", "1a", 0.6292, 0.2927, 0.5884], ["Bi", "1a", 0.669, 0.0984, 0.2009], ["Bi", "1a", 0.7206, 0.5939, 0.1897], ["Bi", "1a", 0.9013, 0.7033, 0.4116], ["Bi", "1a", 0.9587, 0.2159, 0.4048], ["Ta", "1a", 0.1915, 0.8427, 0.188], ["Ta", "1a", 0.1952, 0.341, 0.1902], ["Ta", "1a", 0.418, 0.4611, 0.4167], ["Ta", "1a", 0.4237, 0.9566, 0.4119], ["Ta", "1a", 0.828, 0.6462, 0.7936], ["Ta", "1a", 0.8334, 0.1417, 0.7908], ["O", "1a", 0.1228, 0.579, 0.7598], ["O", "1a", 0.1276, 0.1781, 0.7781], ["O", "1a", 0.1179, 0.505, 0.434], ["O", "1a", 0.1239, 0.9272, 0.4443], ["O", "1a", 0.1348, 0.5978, 0.2007], ["O", "1a", 0.1625, 0.3143, 0.0606], ["O", "1a", 0.1655, 0.739, 0.0616], ["O", "1a", 0.2421, 0.0777, 0.1605], ["O", "1a", 0.2882, 0.8222, 0.6656], ["O", "1a", 0.303, 0.9275, 0.2993], ["O", "1a", 0.3086, 0.9812, 0.9652], ["O", "1a", 0.3179, 0.3677, 0.2978], ["O", "1a", 0.316, 0.4717, 0.9347], ["O", "1a", 0.333, 0.3243, 0.6473], ["O", "1a", 0.3575, 0.2192, 0.4375], ["O", "1a", 0.4568, 0.9779, 0.5372], ["O", "1a", 0.4601, 0.563, 0.5369], ["O", "1a", 0.4711, 0.6983, 0.3952], ["O", "1a", 0.4912, 0.3664, 0.156], ["O", "1a", 0.4913, 0.7872, 0.1577], ["O", "1a", 0.5472, 0.1005, 0.8026], ["O", "1a", 0.553, 0.7032, 0.8035], ["O", "1a", 0.6449, 0.0378, 0.0725], ["O", "1a", 0.6947, 0.0068, 0.4012], ["O", "1a", 0.6992, 0.4034, 0.4058], ["O", "1a", 0.7378, 0.5294, 0.0644], ["O", "1a", 0.7766, 0.5397, 0.6687], ["O", "1a", 0.7744, 0.1382, 0.6723], ["O", "1a", 0.798, 0.41, 0.8208], ["O", "1a", 0.8812, 0.7813, 0.5385], ["O", "1a", 0.8872, 0.8817, 0.764], ["O", "1a", 0.9038, 0.1604, 0.912], ["O", "1a", 0.9113, 0.8939, 0.197], ["O", "1a", 0.9153, 0.2987, 0.2016], ["O", "1a", 0.9311, 0.7474, 0.9066], ["O", "1a", 0.9693, 0.2572, 0.533]], "relaxed_in": "r²SCAN", "starting_structure": "a measured one from the Crystallography Open Database"}, "ground_state": {"method": "r²SCAN", "program": "our DFT code", "energy_above_hull_meV_per_atom": 3, "magnetic_order": "none"}, "notes_on_the_results": {"notes": ["Charges from +2 to 0 were calculated, in a supercell of 112 atoms whose images lie 10.1 Å apart. There, at one mean-value k-point, away from Γ, VASP relaxed nine defect structures with PBEsol, and then, with r²SCAN, the best at each charge that the defect held. A relaxation stops, often at its first step in the second functional, once it is predicted to gain under 4 meV more in the first or 8 meV in the second, and that gain is counted. One that runs out of steps may have up to 50 meV left. The size correction (after Kumagai and Oba) uses a static permittivity of 36 to 100 by axis. Of three sites it is on the one that is lowest at a charge of +2, by 0.38 and 1.78 eV in PBEsol. Its other charges were started only there, and on another site its levels may differ. Of the 36 sites that O has, only three were calculated.", "VASP then ran DD-RSH-CAM on three of the defect's structures and on the perfect cell, with the atoms held. Those are the states that were stable in r²SCAN or might become so, and the hybrid hasn't tested any other charge. The valence-band top is the perfect cell's highest level, moved by r²SCAN's step from its k-point to the true top, and the gap of 4.2 eV is DD-RSH-CAM's by our DFT code. These values leave out spin–orbit coupling, which narrows the ground state's gap by 0.33 eV. DD-RSH-CAM's share of exact exchange falls from 100% at short range to 18% at long range, which is the inverse of the crystal's electronic permittivity, and is half way between at 0.4 Å. Where a band edge is made of d levels whose shell isn't full, DD-RSH-CAM's gap can be far too wide: by 1 to 3 eV in the monoxides from MnO to NiO (Liu et al., 2020, J. Phys.: Condens. Matter 32, 015502). In our tests it is 0.7 eV too wide in TiO₂, whose shell is empty, and in LiCoO₂, whose cobalt has no moment, it is 6.5 eV where HSE06 gives 4.2.", "As the Fermi level rises through the gap, the defect's charge seems to go from +2 to 0. (+2/0) lies 2.95 eV above the valence-band top and 1.25 eV below the conduction-band bottom. It takes more than one electron at once, but there the charge +1 lies 0.05 eV higher, so near that a negative U isn't shown. No negative state was found to be stable in the gap.", "Counting from the valence-band top, the study from r²SCAN's energies, in HSE06's gap of 3.7 eV, has (+2/0) at 2.47 eV. That puts (+2/0) 1.19 eV below HSE06's conduction-band bottom.", "At a charge of +2, its 4 nearest Bi (at first 2.24 to 2.57 Å away) move about 0.05 Å outwards. At a charge of 0, its 4 nearest Bi (at first 2.24 to 2.57 Å away) move by up to 0.1 Å outwards and 0.2 Å inwards.", "At a charge of +2, DD-RSH-CAM leaves a force of 0.7 eV/Å, net of any in the perfect cell, on an atom, so that state might gain up to some tenths of an eV by relaxing.", "No run was made at a negative charge, since the search stops where PBEsol shows no level of the defect's own for more electrons, so such a state isn't ruled out.", "The study in r²SCAN has these doubts, which the hybrid hasn't tested. A separate search, for the crystal's neutral vacancies, which our DFT code relaxed from a learned potential's guesses, found this defect lower, with a formation energy at the valence-band top of 0.96 eV at a charge of 0, though perhaps on another site. So a stable charge or a level may be missing or wrong here.", "The remaining notes are on the crystal's structure and ground state.", "The ground state's band edges weren't searched for again with spin–orbit coupling, so its gap with that may be too wide.", "Without spin–orbit coupling, a wide gap in r²SCAN of an oxide of Bi is typically within about 10% of the measured edge of absorption."]}, "run_times": {"this_property": ["Our DFT code, r²SCAN DFPT permittivity and Born charges with their ground state (56 atoms, 12 k-points, further k-points of its own for the field's response): 2.6 min on 16 vCPUs (AMD EPYC).", "Our DFT code, RPA@r²SCAN dielectric matrix at one q-point with its ground state (56 atoms, 2 k-points, 3,425 empty bands, 100 eV screening cutoff): 6.8 min on 16 vCPUs (AMD EPYC).", "Our DFT code, DD-RSH-CAM single point (56 atoms, 9 k-points): 6.6 min on 32 vCPUs (AMD EPYC).", "Our DFT code, DD-RSH-CAM's screened stand-in single point with band energies (56 atoms, 9 k-points, bands at 3 k-points): 9.2 min on 32 vCPUs (AMD EPYC).", "Our DFT code, r²SCAN single point (56 atoms, 12 k-points): 28 s on 16 vCPUs (AMD EPYC).", "Our DFT code, HSE06 single point with band energies (56 atoms, 9 k-points, bands at 3 k-points): 6.4 min on 32 vCPUs (AMD EPYC).", "Our DFT code, r²SCAN single point with band energies (56 atoms, 32 k-points, bands at 4 k-points): 45 s on 16 vCPUs (AMD EPYC).", "Our DFT code, r²SCAN DFPT Γ-point phonons, permittivity and Born charges with their ground state (56 atoms, 12 k-points, further k-points of its own for the field's response): 12 min on 16 vCPUs (AMD EPYC).", "pydefect, finite-size charge corrections, 10 runs: 2 to 3 s each on 4 vCPUs, summing to 28 s.", "Its runs, timed or not, include those on the perfect crystal, and the semilocal search for the defect's structures."]}}